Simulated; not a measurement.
{"formula": "Sr3Al3NbSi2O14", "space_group": "P321", "property": "effective masses", "method": {"name": "r²SCAN without spin–orbit coupling or phonons, as the bare bands' conductivity masses, averaged over each edge's carriers at 300 K", "program": "The DFT code and BoltzTraP2 26.3.1"}, "notes": ["A carrier's mass is the harmonic mean over directions.", "The distance to the next band is the least at one k-point, among the states within 0.1 eV of the edge.", "Values are capped at 50 mₑ. A heavier mass is only rough, and the interpolation's noise can make it far too light.", "The remaining notes are on the crystal's structure and ground state.", "In a wide-gap oxide of Ti, V, Nb, Ta, Mo or W, the gap in r²SCAN is typically 0 to 15% below the measured edge of absorption, by our tests."], "caution": "Some of these results are doubtful; see the notes after them.", "structure": {"cell": {"a": 8.229, "c": 5.009}, "sites": [["Sr", "3e", 0.426, 0, 0], ["Al", "3f", 0.7421, 0, 0.5], ["Nb", "1a", 0, 0, 0], ["Si", "2d", "1/3", "2/3", 0.4708], ["O", "2d", "1/3", "2/3", 0.7896], ["O", "6g", 0.1026, 0.2231, 0.7632], ["O", "6g", 0.1649, 0.6938, 0.3412]], "relaxed_in": "r²SCAN", "starting_structure": "a calculated one from the Materials Cloud three-dimensional crystals database, as copied in the data set Massive Atomic Diversity"}, "values": {"electron_mass_mₑ": 5.9, "electron_masses_by_direction_mₑ": {"in the ab plane": "over 50", "along c": 2.0}, "electron_density_of_states_mass_mₑ": 12, "effective_density_of_conduction_states_at_300_K_per_cm3": 1e+21, "conduction_bottom_at": "Γ", "distance_to_the_next_conduction_band_eV": 0.0, "hole_mass_mₑ": 4.2, "hole_masses_by_direction_mₑ": {"in the ab plane": 34, "along c": 1.5}, "hole_density_of_states_mass_mₑ": 12, "effective_density_of_valence_states_at_300_K_per_cm3": 1e+21, "valence_top_at": "K", "distance_to_the_next_valence_band_eV": 0.01}, "ground_state": {"method": "r²SCAN", "program": "dft", "energy_above_hull_meV_per_atom": 0, "magnetic_order": "none"}, "notes_on_the_results": {"notes": ["Electrons, whose edge lies at Γ: 130 mₑ in the ab plane and 2.01 along c, with a harmonic mean of 5.85. Their density-of-states mass, with all bands and valleys, is 12.0 mₑ. At the edge's own wavevector, the next band lies 0.25 eV higher. Among the states within 0.1 eV of the edge, that vertical distance falls to zero."], "on_the_method": {"known_error": "We have no test on bands as narrow as its electrons' and holes', whose masses depend strongly on the functional, and whose real carriers often hop as small polarons."}}, "run_times": {"this_property": ["r²SCAN single point with band energies, 6 runs (23 atoms, 36 k-points): from 6 s (bands at 31 k-points) to 73 s (bands at 320 k-points) on 16 vCPUs, summing to 3.5 min.", "BoltzTraP2, band interpolation and Boltzmann transport (23 atoms, 10 bands, 510 irreducible k-points): 14 s on 4 vCPUs (AMD EPYC).", "Together these used 57 vCPU-minutes."]}}